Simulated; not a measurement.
{"formula": "C12H13CdCl2N5", "space_group": "P-1", "property": "effective masses", "method": {"name": "r²SCAN+rVV10 without spin–orbit coupling or phonons, as the bare bands' conductivity masses, averaged over each edge's carriers at 300 K", "program": "The DFT code and BoltzTraP2 26.3.1"}, "notes": ["A carrier's mass is the harmonic mean over directions.", "The distance to the next band is the least at one k-point, among the states within 0.1 eV of the edge.", "A density-of-states mass gives the effective density of states at 300 K, and can lie under the conductivity mass where a band isn't parabolic.", "Values are capped at 50 mₑ. A heavier mass is only rough, and the interpolation's noise can make it far too light.", "Coordinates of k are in the reciprocal axes of the conventional cell.", "The remaining notes are on the crystal's structure and ground state.", "The gap in r²SCAN+rVV10 is typically 20 to 30% too narrow, by our tests."], "caution": "Some of these results are doubtful; see the notes after them.", "structure": {"cell": {"a": 7.454, "b": 9.585, "c": 10.071, "alpha": 76.3, "beta": 81.38, "gamma": 88.88}, "sites": [["Cd", "2i", 0.1302, 0.3998, 0.1512], ["C", "2i", 0.0004, 0.7291, 0.5179], ["C", "2i", 0.1576, 0.7978, 0.2717], ["C", "2i", 0.1879, 0.2364, 0.5105], ["C", "2i", 0.2347, 0.6555, 0.621], ["C", "2i", 0.2315, 0.076, 0.539], ["C", "2i", 0.2496, 0.8835, 0.9088], ["C", "2i", 0.2589, 0.0345, 0.884], ["C", "2i", 0.2987, 0.6969, 0.4838], ["C", "2i", 0.4022, 0.8026, 0.8897], ["C", "2i", 0.4266, 0.9705, 0.1848], ["C", "2i", 0.4335, 0.1212, 0.1574], ["C", "2i", 0.4197, 0.1116, 0.8366], ["N", "2i", 0.0497, 0.6755, 0.6411], ["N", "2i", 0.1483, 0.0573, 0.2183], ["N", "2i", 0.1501, 0.7437, 0.4193], ["N", "2i", 0.246, 0.9375, 0.2231], ["N", "2i", 0.2586, 0.1672, 0.1792], ["H", "2i", 0.0206, 0.8071, 0.2466], ["H", "2i", 0.1192, 0.8294, 0.9461], ["H", "2i", 0.1464, 0.0139, 0.6306], ["H", "2i", 0.1362, 0.0926, 0.9063], ["H", "2i", 0.2116, 0.2796, 0.5981], ["H", "2i", 0.2111, 0.0322, 0.4519], ["H", "2i", 0.2338, 0.7233, 0.2186], ["H", "2i", 0.2796, 0.2963, 0.421], ["H", "2i", 0.3078, 0.6097, 0.7052], ["H", "2i", 0.3729, 0.0607, 0.5551], ["H", "2i", 0.4319, 0.6939, 0.4259], ["H", "2i", 0.3978, 0.6864, 0.9127], ["H", "2i", 0.4257, 0.2273, 0.8223], ["Cl", "2i", 0.0971, 0.384, 0.905], ["Cl", "2i", 0.4025, 0.5146, 0.1933]], "relaxed_in": "r²SCAN+rVV10", "starting_structure": "a measured one from the Crystallography Open Database"}, "values": {"electron_mass_mₑ": 4.9, "electron_masses_by_direction_mₑ": {"along a": 1.7, "at 8° from c": 47, "normal to the ac plane": "over 50"}, "electron_density_of_states_mass_mₑ": 6.7, "effective_density_of_conduction_states_at_300_K_per_cm3": 4.3e+20, "conduction_bottom_at": "Γ", "distance_to_the_next_conduction_band_eV": 0.11, "hole_mass_mₑ": 15, "hole_masses_by_direction_mₑ": {"at 20° from b": 8.3, "at 18° from a": 15, "at 9° from the normal to the ab plane": "over 50"}, "hole_density_of_states_mass_mₑ": 7.7, "effective_density_of_valence_states_at_300_K_per_cm3": 5.4e+20, "valence_top_at": "zone-boundary point k = (0, 0.5, 0)", "distance_to_the_next_valence_band_eV": 0.0}, "ground_state": {"method": "r²SCAN+rVV10", "program": "dft", "energy_above_hull_meV_per_atom": 217, "magnetic_order": "none"}, "notes_on_the_results": {"notes": ["The conduction band comes within 0.02 eV of its bottom at the zone-boundary point k = (0, 0.5, 0) too.", "Electrons, whose edge lies at Γ: 1.70 mₑ along a, 46.7 at 8° from c and 2600 normal to the ac plane, with a harmonic mean of 4.92. Their band comes within 0.02 eV of that edge at the zone-boundary point k = (0, 0.5, 0), where the gap counts as direct. Their density-of-states mass, with all bands and valleys, is 6.67 mₑ. At the edge's own wavevector, the next band lies 0.16 eV higher. Among the states within 0.1 eV of the edge, that vertical distance falls to about 0.11 eV.", "Holes, whose edge lies at the zone-boundary point k = (0, 0.5, 0): 8.28 mₑ at 20° from b, 14.8 at 18° from a and 54 at 9° from the normal to the ab plane, with a harmonic mean of 14.5. Their density-of-states mass, with all bands and valleys, is 7.75 mₑ. At the edge's own wavevector, the next band lies 0.13 eV lower. Among the states within 0.1 eV of the edge, that vertical distance falls to zero."], "on_the_method": {"known_error": "We have no test on bands as narrow as its electrons' and holes', whose masses depend strongly on the functional, and whose real carriers often hop as small polarons."}}, "run_times": {"this_property": ["r²SCAN+rVV10 single point with band energies, 4 runs (66 atoms, 18 k-points): from 24 s (bands at 46 k-points) to 75 s (bands at 320 k-points) on 16 vCPUs (AMD EPYC), summing to 3.6 min.", "BoltzTraP2, band interpolation and Boltzmann transport (66 atoms, 6 bands, 308 irreducible k-points): 4 s on 4 vCPUs (AMD EPYC).", "Together these used 58 vCPU-minutes."]}}